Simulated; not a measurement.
{"material": "amorphous Y₀.₈Ta₀.₂O₁.₇ on Si₃Ge", "family": "amorphous insulators on silicon, germanium and other cubic channels", "design": {"channel": "Si3Ge", "host": "Y", "guest": "Ta", "share": 0.2, "nitrogen": 0}, "what": "one cell of amorphous Y₀.₈Ta₀.₂O₁.₇", "formula": "Ta7Y29O61", "method": "Quenched from the melt with the learned potential PET-MAD, which also gave the vibrations, and relaxed with its cell in r²SCAN (our DFT code). The gap with vibrations is from one snapshot, so its difference from the gap at rest is noisy. A gap is at Γ. It passes over one filled level for every 20 anions, and up to as many empty ones that are spread over fewer than ten atoms. The optical permittivity is from r²SCAN in VASP.", "check_against_measurements": {"summary": "This method failed its check, against internal photoemission from one group on 12 channels and photoemission from seven groups on silicon. Between channels, a change in the insulator's conduction edge over the channel's valence edge was 0.68 eV off (root mean square), where 0.5 was allowed and predicting no change gives 0.70. A change of insulator was 0.69 eV off for electrons, against 0.64, and 0.87 for holes, against 0.92. Without silica, both were about twice as far off as predicting no change. Against internal photoemission, the conduction edges of insulators other than silica lay 0.5 eV too low on silicon, on average, and 0.5 eV too high on germanium. Barriers for holes were 0.7 eV too high on average, and Al₂O₃'s and HfO₂'s on silicon 0.9 to 2.3 eV too high. Nine of the alloy channels weren't compared, SiGe among them. The channel's gap, which the barrier for electrons subtracts, is unchecked, as are the density, the permittivity and the bonds.", "properties": {}}, "caveats": ["By our own rule, a cell is partly crystallised if its cations' strongest Bragg peak is over half a perfect crystal's. Glassy ones have 0.15 to 0.4 of it, and some lie between.", "The hybrid's gaps of these glasses can miss those of real films by about 2 eV either way. Silica's is 9.9 eV against a measured 8.9 (Afanas'ev and Stesmans, 2000)."], "quench_ps": 13.8, "partly_crystallised": false, "density_g_cm3": 5.604, "optical_permittivity_zz": 3.787, "gap_ev": {"r2scan": 4.216, "hse06": 5.26, "dielectric_dependent_pbe0": 6.146, "dielectric_dependent_pbe0_with_vibrations": 6.242}, "cations": {"Ta": {"anions_around": 5.571, "median_bond_angstrom": 1.974}, "Y": {"anions_around": 6.379, "median_bond_angstrom": 2.285}}, "largest_force_left_ev_angstrom": 0.043, "structure_from_learned_potential": {"lattice_angstrom": [[11.279, 0.0, 0.0], [0.0, 11.279, 0.0], [0.0, 0.0, 11.279]], "sites_fractional": [["Y", 0.2694, 0.2846, 0.691], ["O", 0.0377, 0.696, 0.334], ["Y", 0.0106, 0.3328, 0.8462], ["O", 0.3764, 0.5598, 0.6028], ["O", 0.2714, 0.3687, 0.3221], ["O", 0.9992, 0.2506, 0.2293], ["Y", 0.8154, 0.379, 0.6233], ["Ta", 0.3328, 0.7311, 0.9982], ["Y", 0.9245, 0.1252, 0.0956], ["Y", 0.4673, 0.192, 0.9128], ["Y", 0.3265, 0.4575, 0.9399], ["Y", 0.3591, 0.2319, 0.213], ["Y", 0.8358, 0.0775, 0.5051], ["O", 0.1491, 0.9286, 0.8465], ["O", 0.9882, 0.9523, 0.5671], ["O", 0.5044, 0.0427, 0.5696], ["Y", 0.6121, 0.8724, 0.5313], ["O", 0.3927, 0.8639, 0.9357], ["Ta", 0.0285, 0.827, 0.4485], ["O", 0.9791, 0.4775, 0.6614], ["O", 0.6449, 0.6713, 0.5253], ["O", 0.4006, 0.3176, 0.5412], ["O", 0.2192, 0.1163, 0.3023], ["O", 0.2108, 0.1484, 0.546], ["Y", 0.3402, 0.0266, 0.4485], ["O", 0.8242, 0.4141, 0.8342], ["Y", 0.117, 0.5958, 0.7412], ["Y", 0.015, 0.8418, 0.9575], ["O", 0.4396, 0.3665, 0.0863], ["Y", 0.1354, 0.0164, 0.6763], ["O", 0.453, 0.6062, 0.9731], ["O", 0.3588, 0.9151, 0.2264], ["O", 0.6303, 0.438, 0.5661], ["O", 0.8746, 0.2029, 0.9259], ["O", 0.3447, 0.1314, 0.0505], ["Y", 0.7983, 0.8317, 0.2257], ["O", 0.1879, 0.7715, 0.0946], ["O", 0.6107, 0.6778, 0.2925], ["O", 0.9347, 0.4359, 0.037], ["O", 0.6927, 0.4618, 0.2694], ["Y", 0.5413, 0.519, 0.15], ["O", 0.3916, 0.6796, 0.1711], ["O", 0.7188, 0.2021, 0.3896], ["O", 0.3274, 0.116, 0.7929], ["Ta", 0.7571, 0.334, 0.9789], ["O", 0.7224, 0.6716, 0.7808], ["O", 0.8212, 0.4887, 0.4514], ["Ta", 0.0603, 0.387, 0.1323], ["O", 0.2905, 0.9214, 0.616], ["O", 0.1217, 0.7012, 0.5768], ["Y", 0.4278, 0.9464, 0.7562], ["O", 0.9756, 0.6878, 0.8345], ["O", 0.5696, 0.0388, 0.8453], ["O", 0.1791, 0.4163, 0.5309], ["O", 0.7982, 0.0025, 0.1491], ["O", 0.1893, 0.4873, 0.0929], ["O", 0.6482, 0.253, 0.8961], ["Y", 0.8549, 0.7968, 0.7038], ["O", 0.4113, 0.3475, 0.8133], ["O", 0.4914, 0.4813, 0.3742], ["O", 0.2464, 0.6512, 0.8816], ["O", 0.1773, 0.4234, 0.8129], ["Y", 0.1679, 0.9453, 0.2247], ["O", 0.7615, 0.2538, 0.1346], ["Y", 0.6513, 0.0803, 0.252], ["Y", 0.1231, 0.257, 0.4111], ["Y", 0.5662, 0.221, 0.5192], ["O", 0.7441, 0.1952, 0.6405], ["Ta", 0.4776, 0.8037, 0.2576], ["Y", 0.5591, 0.6054, 0.6919], ["O", 0.749, 0.9495, 0.6423], ["Y", 0.1923, 0.0937, 0.9403], ["O", 0.4512, 0.8354, 0.4211], ["Y", 0.7481, 0.0733, 0.8042], ["O", 0.0688, 0.0023, 0.0694], ["Ta", 0.336, 0.458, 0.463], ["O", 0.8804, 0.9295, 0.8484], ["O", 0.107, 0.2649, 0.021], ["Y", 0.0083, 0.5521, 0.4755], ["O", 0.5975, 0.8909, 0.1883], ["O", 0.9014, 0.7332, 0.5172], ["O", 0.0994, 0.1846, 0.7742], ["O", 0.281, 0.6105, 0.3952], ["O", 0.4857, 0.7794, 0.6678], ["O", 0.9359, 0.2611, 0.4815], ["Y", 0.8348, 0.3369, 0.3149], ["O", 0.0384, 0.4643, 0.2861], ["O", 0.193, 0.8708, 0.4107], ["O", 0.7207, 0.9571, 0.3885], ["Y", 0.3157, 0.7427, 0.542], ["Y", 0.1846, 0.6244, 0.2346], ["Ta", 0.6496, 0.5391, 0.4178], ["O", 0.8676, 0.7415, 0.0696], ["O", 0.4813, 0.1471, 0.3379], ["O", 0.6872, 0.4839, 0.0201], ["O", 0.9708, 0.9211, 0.3205], ["Y", 0.8203, 0.6077, 0.9341]]}, "structure_after_r2scan": {"lattice_angstrom": [[11.577, 0.091, -0.022], [0.091, 10.997, 0.193], [-0.022, 0.193, 11.226]], "sites_fractional": [["Y", 0.266, 0.2849, 0.693], ["O", 0.0704, 0.6844, 0.3488], ["Y", 0.0072, 0.33, 0.8389], ["O", 0.3829, 0.5553, 0.6067], ["O", 0.2747, 0.392, 0.3175], ["O", 0.9955, 0.2401, 0.2282], ["Y", 0.8134, 0.3791, 0.6255], ["Ta", 0.3269, 0.7342, 0.9999], ["Y", 0.9235, 0.1188, 0.0917], ["Y", 0.464, 0.1878, 0.9146], ["Y", 0.3273, 0.4583, 0.9382], ["Y", 0.3589, 0.2443, 0.2127], ["Y", 0.8345, 0.0777, 0.5064], ["O", 0.1378, 0.9216, 0.8458], ["O", 0.9844, 0.947, 0.5686], ["O", 0.5072, 0.0485, 0.5728], ["Y", 0.6103, 0.8761, 0.5299], ["O", 0.3721, 0.8788, 0.9379], ["Ta", 0.0351, 0.8216, 0.4509], ["O", 0.9831, 0.4682, 0.6661], ["O", 0.6446, 0.6724, 0.5235], ["O", 0.3961, 0.3076, 0.5403], ["O", 0.2225, 0.1267, 0.3019], ["O", 0.2059, 0.1543, 0.5464], ["Y", 0.3418, 0.0417, 0.456], ["O", 0.8191, 0.4151, 0.8292], ["Y", 0.1153, 0.5971, 0.7471], ["Y", 0.0121, 0.8344, 0.9631], ["O", 0.4465, 0.3733, 0.0868], ["Y", 0.134, 0.0105, 0.6719], ["O", 0.4496, 0.6124, 0.9639], ["O", 0.3493, 0.9114, 0.2124], ["O", 0.6332, 0.4354, 0.5724], ["O", 0.8673, 0.1986, 0.9197], ["O", 0.3328, 0.151, 0.0486], ["Y", 0.7907, 0.8309, 0.2289], ["O", 0.1876, 0.7562, 0.1004], ["O", 0.6049, 0.6803, 0.2937], ["O", 0.9311, 0.4392, 0.033], ["O", 0.6957, 0.4705, 0.2649], ["Y", 0.5459, 0.5257, 0.1415], ["O", 0.3993, 0.678, 0.1659], ["O", 0.7207, 0.2084, 0.3888], ["O", 0.3276, 0.114, 0.7954], ["Ta", 0.7533, 0.3316, 0.9721], ["O", 0.7247, 0.6734, 0.7767], ["O", 0.8182, 0.4908, 0.4502], ["Ta", 0.054, 0.3784, 0.1252], ["O", 0.2965, 0.9271, 0.6207], ["O", 0.1311, 0.7061, 0.5837], ["Y", 0.4333, 0.9466, 0.7561], ["O", 0.9731, 0.6821, 0.8381], ["O", 0.5693, 0.0332, 0.8504], ["O", 0.1851, 0.4274, 0.5258], ["O", 0.7909, 0.0021, 0.1449], ["O", 0.1889, 0.4667, 0.0901], ["O", 0.6409, 0.2518, 0.8994], ["Y", 0.859, 0.7963, 0.701], ["O", 0.4083, 0.3482, 0.8119], ["O", 0.5012, 0.4657, 0.3815], ["O", 0.2425, 0.6522, 0.884], ["O", 0.1757, 0.4185, 0.8182], ["Y", 0.1679, 0.9477, 0.2305], ["O", 0.7649, 0.2552, 0.1331], ["Y", 0.6531, 0.0912, 0.2489], ["Y", 0.1221, 0.2653, 0.4067], ["Y", 0.5689, 0.2304, 0.5154], ["O", 0.746, 0.1943, 0.6409], ["Ta", 0.4715, 0.809, 0.2582], ["Y", 0.5661, 0.6014, 0.695], ["O", 0.7467, 0.9475, 0.6411], ["Y", 0.1918, 0.0861, 0.9381], ["O", 0.4488, 0.8501, 0.4199], ["Y", 0.7437, 0.0674, 0.8071], ["O", 0.0679, 0.9946, 0.0707], ["Ta", 0.3449, 0.4624, 0.4668], ["O", 0.8762, 0.9233, 0.8512], ["O", 0.0875, 0.2519, 0.0161], ["Y", 0.0071, 0.5424, 0.479], ["O", 0.5877, 0.9022, 0.1934], ["O", 0.9126, 0.7218, 0.5185], ["O", 0.1009, 0.1798, 0.7724], ["O", 0.3133, 0.6254, 0.3911], ["O", 0.4873, 0.7778, 0.667], ["O", 0.9386, 0.2647, 0.4789], ["Y", 0.838, 0.3421, 0.3102], ["O", 0.0365, 0.4534, 0.2839], ["O", 0.1901, 0.8884, 0.4217], ["O", 0.7237, 0.9592, 0.3881], ["Y", 0.3203, 0.7469, 0.5464], ["Y", 0.2007, 0.5981, 0.2417], ["Ta", 0.6496, 0.5394, 0.4157], ["O", 0.8632, 0.7392, 0.0758], ["O", 0.4843, 0.1536, 0.3342], ["O", 0.6852, 0.4858, 0.0124], ["O", 0.9707, 0.9067, 0.3155], ["Y", 0.8186, 0.6108, 0.937]]}, "run_times": ["r²SCAN and HSE06 on the channel's crystal in our DFT code (8 atoms): 120 s on 16 vCPUs (Intel Xeon).", "melt, quench and vibrations of the glass with PET-MAD, 6 runs (97 atoms): 1,615 to 3,636 s each on 4 vCPUs (AMD EPYC).", "r²SCAN relaxation of the glass in our DFT code, 6 runs (97 atoms): 122 to 611 s each on 16 vCPUs (AMD EPYC, Intel Xeon).", "levels of the glass in our DFT code, once with HSE06 and twice with dielectric-dependent PBE0, 6 runs (97 atoms): 213 to 469 s each on 16 vCPUs (AMD EPYC, Intel Xeon).", "melt and quench of the insulator on the channel with PET-MAD, 10 runs (212 atoms): 648 to 1,425 s each on 16 vCPUs (AMD EPYC, Intel Xeon).", "r²SCAN relaxation of the stack in our DFT code, 10 runs (212 atoms): 119 to 615 s each on 16 vCPUs (AMD EPYC, Intel Xeon)."]}